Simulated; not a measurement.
{"formula": "K3CuMg2F9", "space_group": "C2/m", "property": "effective masses", "method": {"name": "r²SCAN without spin–orbit coupling or phonons, as the bare bands' conductivity masses, averaged over each edge's carriers at 300 K", "program": "The DFT code and BoltzTraP2 26.3.1"}, "notes": ["A carrier's mass is the harmonic mean over directions.", "The distance to the next band is the least at one k-point, among the states within 0.1 eV of the edge.", "The moments are held in their order, which a real crystal may have lost at 300 K. Another order, even of nearly the same energy, can halve or double a heavy mass.", "Values are capped at 50 mₑ. A heavier mass is only rough, and the interpolation's noise can make it far too light.", "The remaining notes are on the crystal's structure and ground state.", "r²SCAN can choose the wrong magnetic order, or give one to a crystal that really has none."], "caution": "Some of these results are doubtful; see the notes after them.", "structure": {"cell": {"a": 9.711, "b": 5.702, "c": 6.932, "beta": 91.65}, "sites": [["K", "2a", 0, 0, 0], ["K", "4i", 0.3363, 0, 0.3365], ["Cu", "2c", 0, 0, 0.5], ["Mg", "4i", 0.3312, 0, 0.837], ["F", "2b", 0, 0.5, 0], ["F", "4e", 0.25, 0.25, 0], ["F", "4i", 0.1571, 0, 0.6696], ["F", "8j", 0.0914, 0.2564, 0.3307]], "relaxed_in": "r²SCAN", "starting_structure": "a calculated one from the Alexandria database"}, "values": {"electron_mass_mₑ": 40, "electron_masses_by_direction_mₑ": {"along b": 16, "at 23° from [101]": "over 50", "at 4° from [10−1]": "over 50"}, "electron_density_of_states_mass_mₑ": 16, "effective_density_of_conduction_states_at_300_K_per_cm3": 1.6e+21, "distance_to_the_next_conduction_band_of_its_spin_eV": 4.07, "hole_mass_mₑ": 13, "hole_masses_by_direction_mₑ": {"along b": 4.5, "at 19° from [10−1]": "over 50", "along [101]": "over 50"}, "hole_density_of_states_mass_mₑ": 12, "effective_density_of_valence_states_at_300_K_per_cm3": 1.1e+21, "distance_to_the_next_valence_band_of_its_spin_eV": 0.72}, "ground_state": {"method": "r²SCAN", "program": "dft", "energy_above_hull_meV_per_atom": 17, "magnetic_order": "antiferromagnetic", "kind_of_order_is_decided_in_this_method": false}, "notes_on_the_results": {"notes": ["Electrons: 15.7 mₑ along b, 140 at 23° from [101] and 310 at 4° from [10−1], with a harmonic mean of 40.4. Their density-of-states mass, with all bands and valleys, is 16.2 mₑ. At the edge's own wavevector, the next band of its spin lies 4.07 eV higher. Among the states within 0.1 eV of the edge, that vertical distance is no smaller.", "Holes: 4.54 mₑ along b, 190 at 19° from [10−1] and 65000 along [101], with a harmonic mean of 13.3. Their density-of-states mass, with all bands and valleys, is 12.4 mₑ. At the edge's own wavevector, the next band of its spin lies 0.72 eV lower. Among the states within 0.1 eV of the edge, that vertical distance is no smaller.", "The gap of these bands, 1.13 eV, is well under HSE06's, 4.48, but HSE06 can overstate the gaps of such compounds, so either may be the nearer.", "The magnetic cell is twice as large as the crystal's primitive cell. That folds the bands, so the next band can be the same one, brought from another wavevector.", "The remaining notes are on the crystal's structure and ground state.", "The crystal's relaxation began in space group P-3m1 with 15 atoms in the primitive cell, and didn't keep that symmetry.", "The magnetic order is undecided, since the lowest states are too close to rank with confidence.", "The gap depends on the order: in r²SCAN and on the same k-points, another state, with a net moment of 1.0 μB per formula unit, has a gap that is 0.10 eV narrower.", "Without a U, the gap in r²SCAN of a compound with moments on an open d shell can be several times too narrow."], "on_the_method": {"known_error": "We have no test on magnets or on bands as narrow as its electrons' and holes', whose masses depend strongly on the functional, and whose real carriers often hop as small polarons."}}, "run_times": {"this_property": ["r²SCAN single point with band energies, 5 runs (30 atoms, 108 k-points, spin-polarised): from 11 s (bands at 1 k-point) to 2.4 min (bands at 320 k-points) on 16 vCPUs, summing to 4.3 min.", "BoltzTraP2, band interpolation and Boltzmann transport (30 atoms, 4 bands, 156 irreducible k-points): 2 s on 4 vCPUs (AMD EPYC).", "Together these used 70 vCPU-minutes."]}}